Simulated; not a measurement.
{"material": "amorphous In₅₆Zn₂₀Mg₁₉Ga₅ oxide", "nominal_atomic_percent": {"Ga": 2.17, "In": 24.3, "Mg": 8.24, "O": 56.62, "Zn": 8.68}, "how_its_cells_were_made": "The learned potential PET-MAD-S 1.6 cooled 6 melts of about 100 atoms (starting temperature 3100 to 3400 K) at 69 to 220 K/ps, with its pressure corrected to DFT's, to 45% of their starting temperature, and then to 300 K in a few ps. VASP, in r²SCAN+rVV10 without spin, then relaxed each glass's atoms and volume at 0 K. Springs kept the hot anions from pairing. So fast a quench leaves more disorder than a real glass has, and the composition may really crystallise or unmix.", "cell": "Number 2 of 6. One cell's values scatter about the glass's.", "atoms_in_the_cell": {"Ga": 2, "In": 24, "Mg": 8, "O": 55, "Zn": 8}, "structure": {"method": "A learned potential's quench, last relaxed in r²SCAN+rVV10 by our DFT code.", "cubic_cell_side_angstrom": 10.73, "positions_angstrom": {"Ga": [[1.58, 2.19, 6.13], [6.02, 3.14, 5.79]], "In": [[4.93, 6.45, 10.26], [10.08, 10.02, 6.98], [4.55, 9.7, 10.07], [3.81, 2.74, 0.08], [7.42, 0.76, 8.53], [1.38, 8.04, 9.76], [7.85, 8.69, 0.48], [0.9, 5.09, 7.38], [6.53, 3.98, 8.47], [5.27, 9.94, 2.76], [3.38, 4.95, 5.09], [7.45, 3.75, 0.68], [1.89, 2.75, 2.79], [5.71, 7.67, 4.99], [1.53, 1.07, 8.63], [2.98, 7.58, 2.39], [1.16, 7.89, 4.97], [0.13, 5.18, 4.22], [2.2, 10.72, 1.27], [7.05, 8.48, 8.05], [10.72, 0.06, 3.64], [8.7, 8.26, 3.93], [3.24, 10.44, 5.13], [7.24, 5.08, 4.06]], "Mg": [[10.5, 2.75, 0.9], [7.14, 0.31, 5.24], [8.7, 5.74, 6.55], [10.19, 10.49, 10.17], [4.94, 2.3, 3.08], [9.49, 5.69, 1.55], [0.06, 8.17, 1.7], [9.4, 6.04, 9.43]], "O": [[8.78, 0.88, 4.1], [9.64, 4.58, 7.89], [5.21, 5.78, 4.24], [3.83, 9.35, 1.27], [10.6, 1.64, 9.88], [2.93, 5.83, 7.0], [4.28, 3.43, 6.27], [1.43, 3.87, 5.36], [5.01, 0.63, 4.3], [10.22, 9.24, 5.07], [0.14, 1.22, 6.9], [2.14, 6.32, 3.95], [9.53, 4.39, 0.04], [8.41, 10.01, 9.66], [6.15, 8.17, 10.03], [7.72, 6.87, 5.1], [0.78, 9.49, 0.41], [1.86, 3.39, 0.65], [3.45, 8.03, 9.32], [5.46, 3.33, 1.32], [1.56, 6.92, 0.97], [5.6, 10.49, 8.52], [1.72, 1.16, 4.47], [0.55, 9.72, 8.6], [9.21, 9.48, 2.2], [6.49, 1.6, 6.69], [9.03, 4.3, 4.82], [6.64, 10.3, 1.27], [8.53, 7.11, 8.02], [6.89, 4.6, 6.59], [6.7, 5.28, 10.01], [8.01, 10.13, 6.92], [0.75, 6.16, 9.21], [0.58, 1.17, 1.97], [6.52, 3.04, 4.05], [7.65, 5.32, 2.09], [4.87, 2.72, 8.94], [3.54, 1.44, 1.94], [9.37, 7.31, 0.35], [7.78, 2.57, 9.4], [8.58, 2.27, 1.68], [2.38, 8.9, 6.26], [10.72, 6.41, 5.96], [3.6, 3.77, 3.36], [4.62, 6.62, 1.55], [0.02, 3.82, 2.66], [6.87, 9.3, 4.14], [10.09, 6.88, 3.09], [3.59, 4.92, 9.87], [4.1, 8.67, 3.98], [5.36, 7.96, 6.96], [2.94, 0.93, 6.88], [1.42, 9.15, 3.11], [3.05, 0.65, 10.05], [1.79, 3.15, 7.93]], "Zn": [[3.55, 4.11, 8.05], [1.78, 5.21, 10.73], [3.48, 7.69, 7.36], [8.96, 2.79, 3.61], [4.83, 4.94, 2.33], [9.72, 3.12, 9.04], [8.14, 0.48, 2.16], [4.66, 1.3, 7.6]]}}, "density": {"method": "The volume that VASP's r²SCAN+rVV10 gave after the learned potential's quench.", "known_error": "It was 4% from the measured density (root mean square) in 45 oxide glasses and dense films.", "g_per_cm3": 6.04}, "thermal_conductivity": {"method": "Calculated by the harmonic theory of Allen and Feldman, in r²SCAN+rVV10 without spin, by our plane-wave PAW DFT code. That relaxed the cell's atoms again at its volume, to 0.003 eV/Å, and found its force constants by perturbation theory, at 500 eV and Γ. They were interpolated to 4×4×4 wavevectors, with the long-ranged forces of the Born charges. A mode's diffusivity sums its couplings to the others by the heat flux, and we gave that sum's delta function a Gaussian's standard deviation of 1.1 meV, which is four spacings of the lower half of the modes. The modes have Bose–Einstein statistics, and the structure is frozen at every temperature. Anharmonicity, the long free paths of sound waves, any electrons' heat and a film's interfaces are left out.", "known_error": "It usually reads low, and it failed its check on films. For about 55 bulk oxide glasses at room temperature, it gave a median 0.8 of the measured value, and 0.65 to 1.1 for eight in ten. About a quarter of those were measured as diffusivities, which we multiplied by our own heat capacities. For 19 oxide and nitride films the median was 0.8 too, but that range was 0.5 to 1.6, and it predicted the changes between one laboratory's films no better than assuming none. In–Zn and In–Ga–Zn oxides read 0.45 to 0.75, and no oxide of Hf or Zr could be checked. Other temperatures are nearly unchecked, and the cold values can be much lower still, as Si₃N₄'s was at 100 K.", "at_300_k_w_per_m_k": 0.77, "along_x_y_and_z_at_300_k_w_per_m_k": [0.715, 0.805, 0.788], "by_temperature_w_per_m_k": {"100 K": 0.419, "150 K": 0.557, "200 K": 0.655, "250 K": 0.723, "300 K": 0.77, "400 K": 0.826, "500 K": 0.856, "600 K": 0.874}}, "dielectric_response": {"method": "Perturbation theory in r²SCAN+rVV10 by our DFT code, on a shifted 2×2×2 mesh, with the ions' part from the harmonic modes at Γ. One soft mode can dominate that part in a cell.", "known_error": "These weren't themselves checked against measurements. In 356 oxide cells both constants were a median 2% above those of a method in VASP, whose static constant erred by about 25% against measured oxides. That one was 1.6 to 1.8 times too high for five of nine films with much La or Zr, and only 0.4 to 0.6 of the four highest measured constants, those of Nb₂O₅, SrTa₂O₆, LaLuO₃ and a bismuth borate.", "electronic_dielectric_constant": 4.17, "static_dielectric_constant": 13.9, "mean_born_charges_e": {"Ga": 2.84, "In": 3.16, "Mg": 2.1, "O": -2.09, "Zn": 2.08}}, "notes_on_the_results": {"remarks": ["1 of the 6 melts showed Bragg peaks at first, and ended amorphous only when cooled again, faster."]}, "run_times": ["r²SCAN+rVV10 relaxation, perturbation theory with a field and Allen–Feldman sums in our DFT code (97 atoms): 519 s on 16 vCPUs (AMD EPYC)."]}